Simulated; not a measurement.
{"formula": "Rb2NpSnSe4", "space_group": "P2/m", "property": "altermagnetism and spin splitting", "method": {"name": "r²SCAN+rVV10", "program": "dft", "known_error": "Its classing of a given order agreed with a second analysis for all 137 antiferromagnets in our tests, so it is as sure as the calculated order and structure."}, "notes": ["The values leave out spin–orbit coupling.", "The remaining notes are on the crystal's structure and ground state.", "A partly filled 5f shell has several states in r²SCAN, and a calculation can end in one that is up to 0.1 eV per atom above the lowest, with another gap and another ranking of the magnetic orders.", "The moments on neptunium are the spins alone, without the orbital moment, which opposes the spin and is usually as large or larger. The real moments on neptunium, and their order, may be quite different, or they may vanish.", "r²SCAN puts the filled 5f levels of neptunium too high and the empty ones too low, so the real gap may be much wider than r²SCAN's.", "r²SCAN+rVV10 can choose the wrong magnetic order, or give one to a crystal that really has none."], "structure": {"cell": {"a": 7.55, "b": 4.288, "c": 8.127, "beta": 107.08}, "sites": [["Rb", "1a", 0, 0, 0], ["Rb", "1e", 0.5, 0.5, 0], ["Np", "1f", 0, 0.5, 0.5], ["Sn", "1g", 0.5, 0, 0.5], ["Se", "2m", 0.2209, 0, 0.6959], ["Se", "2n", 0.2488, 0.5, 0.3031]], "relaxed_in": "r²SCAN+rVV10", "starting_structure": "a calculated one from the Alexandria database"}, "values": {"is_altermagnet": false, "largest_spin_moment_within_a_sphere_μB": 3.14}, "ground_state": {"method": "r²SCAN+rVV10", "program": "dft", "energy_above_hull_meV_per_atom": 23, "magnetic_order": "antiferromagnetic"}, "notes_on_the_results": {"notes": ["In the calculated order, spins are parallel out to 4.29 Å, and opposed in all of the Np–Np pairs at 7.55 Å and in all at 8.13 Å. The real crystal's pattern can be another.", "It isn't an altermagnet, since a translation takes one spin's atoms to the other's, which makes the two spins' bands the same at every k-point. None of the orders that were searched is one."]}}